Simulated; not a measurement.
{"formula": "LaTiTaO6", "space_group": "C2", "property": "Seebeck coefficient against doping and temperature", "of": {"carriers": "electrons"}, "method": {"name": "Boltzmann equation at a constant relaxation time, on HSE06's bands with spin–orbit coupling, as our own script fitted them to its levels and r²SCAN's", "program": "The DFT code and BoltzTraP2 26.3.1", "known_error": "In our only tests with gaps over 1 eV in r²SCAN, on three oxides and TiCoSb, whose gaps reach 2.2 eV, it fell short of all 14 measured coefficients, typically by a third."}, "notes": ["BoltzTraP2 interpolated the bands from 118 k-points that symmetry leaves distinct, and misses further points near the edges by about 2 meV.", "Each mass is that of one parabolic band with as many electrons and the same conductivity or Seebeck coefficient.", "The values without an axis are for grains of all orientations side by side. In so low a symmetry the axes are the conductivity's principal ones, which are found anew at each doping and temperature.", "While one sign of carrier conducts, the coefficient depends on how the relaxation time changes with energy, and not on its length. The second set of values has scattering in proportion to the density of states, which in doped crystals missed measurements by more, nearly always falling short, and sometimes had the wrong sign.", "Doping only moves the Fermi level in the static crystal's bands, which is crude at 10²¹ per cm³. Phonon drag and polarons are left out, and whether the crystal can be so doped or so heated isn't calculated.", "The remaining notes are on the crystal's structure and ground state.", "In a wide-gap oxide of Ti, V, Nb, Ta, Mo or W, the gap in r²SCAN is typically 0 to 15% below the measured edge of absorption, by our tests."], "caution": "Some of these results are doubtful; see the notes after them.", "values": {"net_doping_per_cm3": [1e+18, 1e+19, 1e+20, 1e+21], "seebeck_coefficient_microvolt_per_K": {"300 K": [-725, -527, -330, -142], "600 K": [-798, -600, -402, -206], "900 K": [-836, -638, -439, -242]}, "seebeck_coefficient_with_scattering_by_density_of_states_microvolt_per_K": {"300 K": [-661, -463, -269, -94], "600 K": [-753, -555, -357, -164], "900 K": [-801, -602, -404, -208]}, "seebeck_coefficient_by_axis_microvolt_per_K": {"best conducting": {"300 K": [-737, -538, -341, -148], "600 K": [-800, -602, -403, -206], "900 K": [-834, -636, -437, -239]}, "second": {"300 K": [-707, -508, -311, -123], "600 K": [-782, -584, -386, -191], "900 K": [-822, -624, -425, -228]}, "third": {"300 K": [-706, -508, -312, -148], "600 K": [-818, -620, -423, -233], "900 K": [-870, -671, -473, -278]}}, "conductivity_over_relaxation_time_1e18_per_ohm_m_s": {"300 K": [0.0046, 0.046, 0.45, 3.7], "600 K": [0.0027, 0.027, 0.27, 2.4], "900 K": [0.0018, 0.018, 0.18, 1.7]}, "conductivity_over_relaxation_time_by_axis_1e18_per_ohm_m_s": {"best conducting": {"300 K": [0.0086, 0.086, 0.85, 7.5], "600 K": [0.0053, 0.053, 0.53, 4.8], "900 K": [0.0036, 0.036, 0.36, 3.3]}, "second": {"300 K": [0.0036, 0.036, 0.35, 2.6], "600 K": [0.0018, 0.018, 0.18, 1.6], "900 K": [0.0012, 0.012, 0.11, 1.0]}, "third": {"300 K": [0.0016, 0.015, 0.15, 1.1], "600 K": [0.00092, 0.0092, 0.091, 0.83], "900 K": [0.00071, 0.0071, 0.071, 0.68]}}, "fermi_level_above_the_conduction_band_bottom_eV": {"300 K": [-0.16, -0.1, -0.04, 0.03], "600 K": [-0.38, -0.27, -0.15, -0.02], "900 K": [-0.63, -0.45, -0.27, -0.09]}, "conductivity_mass_in_electron_masses": {"300 K": [6.1, 6.1, 6.3, 7.5], "600 K": [11, 11, 11, 12], "900 K": [15, 15, 16, 17]}, "seebeck_mass_in_electron_masses": {"300 K": [6.0, 6.0, 6.0, 5.7], "600 K": [5.3, 5.3, 5.3, 5.1], "900 K": [4.7, 4.7, 4.7, 4.6]}, "highest_power_factor_over_relaxation_time_1e10_W_per_m_K2_s": {"300 K": 8.0, "600 K": 10, "900 K": 9.9}, "doping_at_that_power_factor_per_cm3": {"300 K": 6e+20, "600 K": 1e+21, "900 K": 1e+21}, "seebeck_coefficient_at_that_power_factor_microvolt_per_K": {"300 K": -181, "600 K": -206, "900 K": -242}, "gap_of_these_bands_eV": 5.14}, "structure": {"cell": {"a": 11.226, "b": 8.861, "c": 5.272, "beta": 115.09}, "sites": [["La", "2a", 0, 0, 0], ["La", "2b", 0, 0.3877, 0.5], ["Ti", "4c", 0.2365, 0.6112, 0.2022], ["Ta", "4c", 0.2336, 0.7755, 0.6989], ["O", "4c", 0.1405, 0.1536, 0.4007], ["O", "4c", 0.1411, 0.2347, 0.8997], ["O", "4c", 0.1418, 0.6124, 0.7944], ["O", "4c", 0.1413, 0.7723, 0.2887], ["O", "4c", 0.1412, 0.9398, 0.7733], ["O", "4c", 0.146, 0.4515, 0.2789]], "relaxed_in": "r²SCAN", "starting_structure": "a calculated one from the Materials Project"}, "ground_state": {"method": "r²SCAN", "program": "dft", "energy_above_hull_meV_per_atom": 16, "magnetic_order": "none"}, "notes_on_the_results": {"notes": ["The electrons are so heavy that they may hop rather than move in bands, which the calculation assumes.", "The bands are r²SCAN's, corrected by a fit to HSE06's own levels at 38 k-points. Near the edges the fit misses a point that is left out of it by about 4 meV, on average.", "The bands have a gap of 5.14 eV, against a gap of 3.92 eV in r²SCAN with spin–orbit coupling. HSE06 places f bands only roughly, so these results would be unreliable if the narrow f bands of La lay near a band edge, which this calculation doesn't tell.", "Within 0.3 eV of their bottom, the conduction bands have minima at the zone-boundary point k = (0.5, 0.5, −0.5) (2 valleys), at the zone-boundary point k = (0, 0, 0.5) (one valley, 0.08 eV higher), at the zone-boundary point k = (0.5, 0.5, −0.5) (one valley, in one spin–orbit branch, 0.24 eV higher), at the zone-boundary point k = (0.5, 0.5, −0.5) (one valley, in one spin–orbit branch, 0.26 eV higher) and further off at other points. Here k is in the reciprocal axes of the conventional cell. Valleys with a barrier of under 15 meV between them count as one. Where the coupling parts the spins, a valley that is named for a point may lie beside it.", "The highest power factor is sought among the dopings of 10¹⁷ to 10²¹ per cm³ that give the coefficient the carriers' own sign, and leave the Fermi level within 0.5 eV of the gap. At 600 and 900 K it is still rising at one of those limits.", "The remaining notes are on the crystal's structure and ground state.", "The crystal lies 16 meV per atom above another structure of this formula, one from the Materials Project in space group Pna2_1."]}, "run_times": {"this_property": ["r²SCAN+SOC single point with band energies, 4 runs (18 atoms, 36 k-points): from 29 s (bands at 8 k-points) to 60 s (bands at 54 k-points) on 16 vCPUs (Intel Xeon), summing to 3.1 min.", "Gaussian-process model of a hybrid's correction to the bands, 3 runs: 1 to 4 s each on 4 vCPUs (Intel Xeon), summing to 7 s.", "HSE06+SOC single point with band energies, 2 runs (18 atoms, 18 k-points, light settings): 3.1 min (bands at 12 k-points) and 4.5 min (bands at 18 k-points) on 16 vCPUs (Intel Xeon).", "BoltzTraP2, band interpolation and Boltzmann transport (18 atoms, 40 bands, 118 irreducible k-points): 11 s on 4 vCPUs (Intel Xeon).", "BoltzTraP2, band interpolation and search for valleys (18 atoms, 40 bands, 118 irreducible k-points): 3 s on 4 vCPUs (Intel Xeon).", "Together these used 2.9 vCPU-hours."]}}